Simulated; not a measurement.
{"formula": "Y2CuAg", "space_group": "P4/mmm", "property": "optical response and colour of a metal", "method": {"name": "r²SCAN", "program": "dft", "known_error": "In our tests on 21 metals, its reflectance near 633 nm missed the measured one by 4 percentage points in the median, but by 19 to 28 in copper, TiN and AuAl₂, and in an earlier test by 38 in VN."}, "notes": ["The spectrum is that of independent particles, without local fields or spin–orbit coupling. The free electrons' damping isn't calculated, but taken as 0.1 eV. The transitions between bands are smeared by 0.1 eV, and their lifetimes, which would smooth peaks and dips, are left out.", "A reflectance is a flat surface's at normal incidence, and the colour is that of its mirror reflection in daylight. They and ε are means over polarisations. The film is free-standing and has that mean ε, and the sunlight is AM1.5G. The sphere is far smaller than the wavelength, and a value for a range is a mean over photon energy.", "r²SCAN puts the filled d bands of Cu and Ag too high, so any transitions from them begin too low, in a true metal by some tenths of an eV.", "The lowest plasmon is taken as the first energy at which ε₁ rises through zero with an ε₂ under 2, or under 5 if that zero is sharp. The strongest peak of energy loss can lie far higher. Over 8 eV ε₁ often grazes zero, so the plasmon can be many eV wide, and another zero could have counted. Its energy hasn't been tested against measurement."], "caution": "The crystal's structure or ground state is in some doubt; see the notes after the results.", "values": {"unscreened_plasma_energy_of_free_electrons_eV": 5.12, "polarisation_of_plasmon_and_onset": "none, as they are those of the mean ε", "lowest_plasmon_eV": 11.75, "interband_onset_eV": null, "reflectance_percent": {"450 nm": 34, "550 nm": 39, "633 nm": 48, "650 nm": 53}, "permittivity_at_633_nm": {"ε1": -3.1, "ε2": 5.9}, "interband_ε2": {"0.5 eV": 50, "0.75 eV": 51, "1 eV": 29, "1.25 eV": 11, "1.5 eV": 6.3, "2 eV": 5.6, "3 eV": 5.7, "5 eV": 6.6}, "plasmonic_quality_−ε1/ε2_at_633_nm": 0.53, "colour_CIELAB": {"L*": 69, "a*": 3, "b*": 7, "C*": 8}, "sunlight_absorbed_by_an_opaque_piece_percent": 39, "daylight_through_a_10_nm_film_percent": 51, "width_of_hyperbolic_range_eV": 0.0, "absorption_of_a_small_sphere_in_water_um2_per_um3": {"400 to 700 nm": 32, "700 to 1350 nm": 7.0}, "mean_interband_ε2_from_800_to_2500_nm": 29}, "structure": {"cell": {"a": 5.02, "c": 3.554}, "sites": [["Y", "2e", 0, 0.5, 0.5], ["Cu", "1a", 0, 0, 0], ["Ag", "1c", 0.5, 0.5, 0]], "relaxed_in": "r²SCAN", "starting_structure": "a calculated one from the Alexandria database"}, "ground_state": {"method": "r²SCAN", "program": "dft", "energy_above_hull_meV_per_atom": 29, "magnetic_order": "none"}, "notes_on_the_results": {"notes": ["The free electrons' plasma energy is 5.12 eV (5.1 across c and 5.2 along c). The mean ε₁ first rises through zero at 2.72 eV, but with an ε₂ of 6.4 that is too damped to count as a plasmon. The lowest zero that is sharp, or has little loss, is the plasmon at 11.75 eV.", "Up to 8 eV, the mean ε₂ of the transitions between bands has local peaks of 53 at 0.6 eV, 7.2 at 2.4 eV, 10 at 4.4 eV and 6.3 at 6.1 eV. It is already over 1 at 0.3 eV, the lowest energy that is looked at, so no onset is given. A clear window, in which it stays under 1 just above the plasmon, is looked for only where the plasmon lies under 5 eV.", "Between 0.5 and 5 eV, a small sphere of it in water absorbs with its most prominent peak at 1.95 eV, where its cross-section for each volume is 36 μm² per μm³ and ε is −3.2 + 5.9i. By 5 eV that cross-section has risen further, to 77. The sphere's plasmon needs ε₁ near −3.5 and a small ε₂.", "From 5.49 eV to 5.78 eV, ε₁ is negative for one polarisation and positive for another. But to count as hyperbolic it has to be larger in size than ε₂ in both, and no such range is 0.05 eV wide. Within that stretch it comes nearest at 5.58 eV, where ε is −0.40 + 5.3i across c and 0.42 + 5.5i along c.", "The remaining notes are on the crystal's structure and ground state.", "Another structure of this formula, one built by analogy with a form of Tb₂CuAg, in space group P4/mmm too but with its atoms arranged differently, lies 18 meV per atom below the crystal."]}, "run_times": {"this_property": ["r²SCAN single point with independent-particle optics (4 atoms, 648 k-points, 324-point k-mesh for the optics, 67 bands, k·p interpolation between the k-points): 48 s on 4 vCPUs (Intel Xeon)."]}}